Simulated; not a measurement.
{"fragment": "CH", "formula": "CH", "covered_by": "N*, 8 in the cell, or 5.5 a nm²", "face": "θ-CuAl₂(001)", "about": "Part of a network of reactions for the thermal atomic layer deposition of CuAl2 on itself. The slab was cut from the crystal at rev-vdW-DF2's lattice (a = 6.044, c = 4.870 Å), and is 7.1 Å thick, with its lowest 55% of atoms held and Al outermost. In rev-vdW-DF2 it had the lowest surface energy of 29 endings of 9 low-index faces that aren't polar, each in its smallest cell, at chemical potentials midway between those of the film's equilibria with its two neighbouring solids. In rev-vdW-DF2's tests of this slab with Cl, CO and an adatom, a finer k-mesh than the energies' moved an energy of adsorption by up to 0.07 eV (5.8%), a wider cell (where the site was the same) by 0.02 eV (1.8%), and more held layers by 0.10 eV (8.0%), where the percentages are of those energies' mean size. The film is taken to be this form of the crystal, though it may grow in another, or be amorphous.", "method": "Plane-wave PAW DFT in our DFT code. rev-vdW-DF2 made the structures and vibrations, from starts that learned potentials proposed, and r²SCAN+rVV10, optB88-vdW and RPBE are single points on those structures. optB88-vdW is close kin to rev-vdW-DF2, so their agreement shows little. RPBE has no dispersion, so it binds large fragments too weakly, to the slab and to each other. A star marks what is adsorbed. Energies are electronic, with no zero-point energy unless they say so. PET-MAD ran with D3 dispersion. The slab is Al64Cu24, with its lowest 48 atoms held, in a cell of 1.46 nm² by 22.5 Å, with a dipole correction. Its k-mesh is 3×3 for structures and 3×3 for energies, which are extrapolated from a Gaussian smearing of 0.2 eV. Each energy had a search for lower electronic states. rev-vdW-DF2's also tested for a magnet, and the other methods have spin only where it found one. In a bond or a structure the slab's atoms are marked (s) and the layer's (l), and z is from the slab's highest atom under the layer alone. Atoms count as bonded within 1.22 times the sum of their covalent radii plus 0.1 Å, and hollows of different stacking aren't told apart. Wavenumbers are with the slab held still, so by the reduced mass the stretch of a bond to one of its atoms is too low, by up to about half where that atom is much the lighter. The layer is held still too, so the stretch of a heavy atom's bond to one of its light atoms can be several times too low. The layer's copies are spectators, and whatever the equation names is added to them. Every structure has that same count, which stay whole on the slab but are arranged anew, and its energy is taken against the layer alone, as its own search arranged it, which needn't be the lowest way. What is added can squeeze the spectators into the rest of a small cell, which can cost more than on a wide face at this coverage. Only a metal atom that is added, bare or in a complex, may bond to spectators, and not if one of its ligands is their like. Any other bond to one counts as another species, and so as another step. Whether such a layer would form, or last at a process's temperature, isn't tested here.", "the_layer_alone_in_rev-vdW-DF2": {"copies_by_their_bonds": {"N to 3 Al": 8}, "it_rebuilds_the_face": "It moves atoms of the slab by up to about 0.9 Å."}, "known_errors": ["Against 9 binding energies of H, O and small molecules on Ru, Rh and Ir, derived from measurements, the mean absolute error was 0.33 eV (29% of the mean size) in rev-vdW-DF2, 0.49 (43%) in r²SCAN+rVV10, 0.33 (29%) in optB88-vdW and 0.29 (25%) in RPBE. In rev-vdW-DF2, all of them were too strong. RPBE's error is mostly that of NH₃ and two alkanes, which it binds too weakly or not at all. In rev-vdW-DF2, 7 differences between them of over 0.2 eV (0.61 on average) were 25% off, and 100% had the right sign. So rev-vdW-DF2 missed our pass mark (0.2 eV and 25%, with differences under 50% off and 85% right in sign). Trends between faces are barely tested. No measured case had a halogen, a precursor or a large ligand, or was on Mo or a compound.", "That check is of clean faces. Among spectators only two values were checked, water's binding among O on Ru and CO's barrier to burning among O on Rh (with 0.44 of a layer, against the measured 0.5), and the mean absolute error was 0.18 eV (20% of the mean size) in rev-vdW-DF2, 0.33 (37%) in r²SCAN+rVV10, 0.18 (21%) in optB88-vdW and 0.27 (30%) in RPBE. These are too few for a pass.", "A lower arrangement may exist. A fragment that is no step's reactant has seldom had such a start.", "Of 161 random states and tops on covered faces, a search twice as long from another seed found one lower by over 0.1 eV for 29 (18%), by 1.12 eV at most, and only a higher one for 25. It found one for 1 of the 2 that had none.", "In 14 random cases with no spin in the narrower cells, VASP's r²SCAN+rVV10 gave the saddles' heights over their two ends within 0.008 eV of this program's on average (1.0% of their mean size), and 0.04 eV at worst."], "search": "The learned potential PET-MAD relaxed 116 starts, and then 64 changes to the lowest. Some were set aside, as it bonded to a spectator (17 starts). Another learned potential relaxed the lowest again. DFT relaxed 3 of the proposed structures.", "reaction": "CH4(g) → CH* + 1.5 H2(g)", "its_energy_eV": {"covered": {"rev-vdW-DF2": 0.55, "r²SCAN+rVV10": 0.73, "optB88-vdW": 0.27, "RPBE": 1.23, "range": "0.96 eV, 138% of their mean size (0.46 eV without RPBE)", "signs": "agree"}, "clean": {"rev-vdW-DF2": 0.74, "r²SCAN+rVV10": 0.8, "optB88-vdW": 0.63, "RPBE": 0.98}}, "rise_from_the_clean_face_eV": {"rev-vdW-DF2": -0.19, "r²SCAN+rVV10": -0.07, "optB88-vdW": -0.36, "RPBE": 0.25, "range": "0.61 eV, 280% of their mean size (0.29 eV without RPBE)", "signs": "differ, but only by RPBE's"}, "in_rev-vdW-DF2": {"bonded": "C to 3 Al", "bonded_on_the_clean_face": "C to 3 Al", "bonds_to_the_slab_Å": {"C1–Al(s)": [1.99, 2.01, 2.03]}, "own_bonds_Å": {"C1–H2": 1.11}, "bader_charge_e": -2.07, "bader_charges_e": {"C1": -2.09, "H2": 0.02}, "work_function_eV": {"the_layer_alone": 4.95, "with_it": 4.33}, "wavenumbers_cm-1": "413 477 520 683 764 2928", "to_the_nearest_spectators_Å": ["C1–N(l) 3.58", "C1–N(l) 3.62", "C1–N(l) 5.28"], "structure_Å": "C1 0.00 0.00 0.69; H2 0.07 -0.30 1.75; Al(s) 0.55 -1.42 -0.60; Al(s) 1.42 1.27 -0.01; Al(s) -1.86 0.42 0.07; N(l) -3.20 1.62 0.57; N(l) 3.15 1.77 0.50; N(l) -3.05 -4.31 0.52"}, "notes_on_the_results": {"doubts": ["CH*, with the layer, moves an atom of the slab by about 1.45 Å, so it doesn't simply lie on the face as that was cut."]}, "run_times": ["a search for a fragment's layers with the learned potential PET-MAD (112 atoms): 2,345 s on 16 vCPUs (AMD EPYC).", "anneals by molecular dynamics, and relaxations with a learned potential, and not DFT (96 atoms): 102 s on one shared H100.", "relaxations with a learned potential, and not DFT, 2 runs (96 to 98 atoms): 1 s each on one shared H100.", "rev-vdW-DF2 relaxation of a slab in our DFT code, 8 runs (96 to 98 atoms): 65 to 198 s each on 16 vCPUs (AMD EPYC, Intel Xeon).", "rev-vdW-DF2 single point on a slab in our DFT code, with a search for lower electronic states, 3 runs (96 to 98 atoms): 56 to 325 s each on 16 vCPUs (AMD EPYC).", "a search for a fragment's poses with the learned potential PET-MAD (90 atoms): 96 s on 16 vCPUs (AMD EPYC).", "a search for a fragment's poses among spectators with the learned potential PET-MAD (98 atoms): 373 s on 16 vCPUs (AMD EPYC).", "r²SCAN+rVV10 single point on a slab in our DFT code, with a search for lower electronic states, 2 runs (96 to 98 atoms): 107 to 139 s each on 16 vCPUs (AMD EPYC).", "optB88-vdW single point on a slab in our DFT code, with a search for lower electronic states, 2 runs (96 to 98 atoms): 40 to 99 s each on 16 vCPUs (AMD EPYC, Intel Xeon).", "RPBE single point on a slab in our DFT code, with a search for lower electronic states, 2 runs (96 to 98 atoms): 28 to 48 s each on 16 vCPUs (AMD EPYC).", "rev-vdW-DF2 force constants of an adsorbate by finite differences in our DFT code (98 atoms): 266 s on 16 vCPUs (AMD EPYC)."]}